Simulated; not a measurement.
{"formula": "BaSrHf2O6", "space_group": "I-42m", "property": "Seebeck coefficient against doping and temperature", "of": {"carriers": "electrons"}, "method": {"name": "Boltzmann equation at a constant relaxation time, on HSE06's bands with spin–orbit coupling, as our own script fitted them to its levels and r²SCAN's", "program": "The DFT code and BoltzTraP2 26.3.1", "known_error": "In our only tests with gaps over 1 eV in r²SCAN, on three oxides and TiCoSb, whose gaps reach 2.2 eV, it fell short of all 14 measured coefficients, typically by a third."}, "notes": ["BoltzTraP2 interpolated the bands from 139 k-points that symmetry leaves distinct, and misses further points near the edges by about 2 meV.", "Each mass is that of one parabolic band with as many electrons and the same conductivity or Seebeck coefficient.", "The values without an axis are for grains of all orientations side by side.", "While one sign of carrier conducts, the coefficient depends on how the relaxation time changes with energy, and not on its length. The second set of values has scattering in proportion to the density of states, which in doped crystals missed measurements by more, nearly always falling short, and sometimes had the wrong sign.", "Doping only moves the Fermi level in the static crystal's bands, which is crude at 10²¹ per cm³. Phonon drag and polarons are left out, and whether the crystal can be so doped or so heated isn't calculated.", "The remaining notes are on the crystal's structure and ground state.", "The gap in r²SCAN is typically 20 to 30% too narrow, by our tests."], "structure": {"cell": {"a": 5.824, "c": 8.34}, "sites": [["Ba", "2a", 0, 0, 0], ["Sr", "2b", 0, 0, 0.5], ["Hf", "4d", 0, 0.5, 0.25], ["O", "4c", 0, 0.5, 0], ["O", "8i", 0.212, 0.212, 0.2595]], "relaxed_in": "r²SCAN", "starting_structure": "a calculated one from the Alexandria database"}, "values": {"net_doping_per_cm3": [1e+18, 1e+19, 1e+20, 1e+21], "seebeck_coefficient_microvolt_per_K": {"300 K": [-476, -284, -127, -43], "600 K": [-591, -394, -211, -85], "900 K": [-660, -462, -272, -121]}, "seebeck_coefficient_with_scattering_by_density_of_states_microvolt_per_K": {"300 K": [-403, -214, -74, -17], "600 K": [-511, -315, -142, -38], "900 K": [-576, -379, -193, -62]}, "seebeck_coefficient_by_axis_microvolt_per_K": {"a": {"300 K": [-482, -291, -135, -46], "600 K": [-602, -405, -220, -89], "900 K": [-670, -473, -281, -127]}, "c": {"300 K": [-471, -278, -119, -40], "600 K": [-580, -384, -201, -78], "900 K": [-648, -450, -260, -114]}}, "conductivity_over_relaxation_time_1e18_per_ohm_m_s": {"300 K": [0.042, 0.42, 4.2, 39], "600 K": [0.041, 0.41, 4.1, 39], "900 K": [0.041, 0.41, 4.0, 39]}, "conductivity_over_relaxation_time_by_axis_1e18_per_ohm_m_s": {"a": {"300 K": [0.029, 0.29, 3.1, 33], "600 K": [0.031, 0.31, 3.2, 33], "900 K": [0.032, 0.32, 3.2, 33]}, "c": {"300 K": [0.067, 0.67, 6.4, 52], "600 K": [0.062, 0.62, 6.0, 51], "900 K": [0.058, 0.58, 5.7, 50]}}, "fermi_level_above_the_conduction_band_bottom_eV": {"300 K": [-0.07, -0.01, 0.08, 0.32], "600 K": [-0.21, -0.09, 0.05, 0.31], "900 K": [-0.37, -0.19, 0.0, 0.29]}, "conductivity_mass_in_electron_masses": {"300 K": [0.67, 0.68, 0.67, 0.72], "600 K": [0.68, 0.68, 0.68, 0.72], "900 K": [0.69, 0.69, 0.7, 0.73]}, "seebeck_mass_in_electron_masses": {"300 K": [0.88, 0.9, 1.0, 1.5], "600 K": [1.1, 1.1, 1.1, 1.5], "900 K": [1.2, 1.2, 1.3, 1.5]}, "highest_power_factor_over_relaxation_time_1e10_W_per_m_K2_s": {"300 K": 7.4, "600 K": 28, "900 K": 57}, "doping_at_that_power_factor_per_cm3": {"300 K": 1e+21, "600 K": 1e+21, "900 K": 1e+21}, "seebeck_coefficient_at_that_power_factor_microvolt_per_K": {"300 K": -43, "600 K": -85, "900 K": -121}, "with_a_coefficient_of_at_least_100_microvolt_per_K": {"highest_power_factor_over_relaxation_time_1e10_W_per_m_K2_s": {"300 K": 7.1, "600 K": 26}, "doping_at_that_power_factor_per_cm3": {"300 K": 2e+20, "600 K": 7e+20}, "seebeck_coefficient_at_that_power_factor_microvolt_per_K": {"300 K": -101, "600 K": -100}}, "gap_of_these_bands_eV": 5.43}, "ground_state": {"method": "r²SCAN", "program": "dft", "energy_above_hull_meV_per_atom": 14, "magnetic_order": "none"}, "notes_on_the_results": {"notes": ["The bands are r²SCAN's, corrected by a fit to HSE06's own levels at 39 k-points. Near the edges the fit misses a point that is left out of it by about 3 meV, on average.", "The bands have a gap of 5.43 eV, against a gap of 4.40 eV in r²SCAN with spin–orbit coupling.", "Within 0.3 eV of their bottom, the conduction bands have minima at Γ (one valley) and at Γ (one valley, 0.08 eV higher).", "The highest power factor is sought among the dopings of 10¹⁷ to 10²¹ per cm³ that give the coefficient the carriers' own sign, and leave the Fermi level within 0.5 eV of the gap. At 300, 600 and 900 K it is still rising at one of those limits. At 300 and 600 K its coefficient is under 100 μV/K in size, so the carriers' own conduction of heat would leave a poor thermoelectric."]}, "run_times": {"this_property": ["r²SCAN+SOC single point with band energies, 3 runs (10 atoms, 75 k-points): from 16 s (bands at 40 k-points) to 31 s (bands at 97 k-points) on 16 vCPUs, summing to 68 s.", "r²SCAN+SOC single point with band energies, 3 runs (10 atoms, 75 k-points): from 22 s (bands at 6 k-points) to 34 s (bands at 4 k-points) on 4 vCPUs (Intel Xeon), summing to 84 s.", "Gaussian-process model of a hybrid's correction to the bands, 3 runs: 1 to 2 s each on 4 vCPUs (AMD EPYC), summing to 5 s.", "HSE06+SOC single point with band energies, 2 runs (10 atoms, 3×3×3 k-mesh, light settings): 2.1 min (bands at 18 k-points) and 2.6 min (bands at 15 k-points) on 16 vCPUs (Intel Xeon).", "BoltzTraP2, band interpolation and Boltzmann transport (10 atoms, 24 bands, 139 irreducible k-points): 13 s on 4 vCPUs (AMD EPYC).", "BoltzTraP2, band interpolation and search for valleys (10 atoms, 24 bands, 139 irreducible k-points): 5 s on 4 vCPUs (AMD EPYC).", "Together these used 1.7 vCPU-hours."]}}